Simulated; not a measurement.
{"title": "HF splitting its H–F bond over SnF₂ and O, with a second HF as the proton's relay, on fluorinated rutile SnO₂(110), with 4.7 terminal F and 4.7 bridging F per nm², at site 2", "sort": "a cation's further halogenation", "process": "chemical etching, by neutral molecules or atoms in a vacuum, with no ions, light or solvent", "equation": "*SnF₂ + *O + HF(g) + HF(g) → *SnF₂–F + *O–H + HF(g)", "notation": "A star marks an atom that is bound to the rest of the solid, a dot a dangling bond, and (g) one molecule or atom in the gas. A cation is written with every halogen that touches it, shared ones included, and without its other anions, so that isn't its valence.", "surface": "fluorinated rutile SnO₂(110), with 4.7 terminal F and 4.7 bridging F per nm².", "molecules": ["HF, hydrogen fluoride"], "series": [{"series": "A molecule parts over two of the surface's atoms (the etchant: HF; the surface: fluorinated rutile SnO₂(110), with 4.7 terminal F and 4.7 bridging F per nm²; the site: 2; the cation's halogens: F₂; the atoms to which its halves are drawn: Sn and O)", "what_changes": "the proton's relay", "here": "HF"}, {"series": "A molecule parts over two of the surface's atoms (the etchant: HF; the proton's relay: HF; the cation's halogens: F₂; the atoms to which its halves are drawn: a cation and O)", "what_changes": "the surface and its site", "here": "fluorinated rutile SnO₂(110), with 4.7 terminal F and 4.7 bridging F per nm²; site 2, Sn and O"}], "method": {"slab": "The slab was cut from the bulk crystal, with 4 trilayers, of which the lowest 2 are held. Some of the top layer's O were each exchanged for two F, at places that were sought with the learned potential PET-MAD and ranked in r²SCAN+rVV10. Its back has the same ending, which is held too. For this record DFT relaxed all but the 78 held atoms of the slab's 156 (Sn₄₈O₈₄F₂₄), in a periodic cell of 11.71 by 11.71 Å at 70° (1.29 nm²) that is 30 Å high. The cell's sides and the held atoms' places were set beforehand, with our DFT code, another plane-wave PAW code.", "dft": "Plane-wave PAW DFT in VASP 6.6.1, with a cutoff of 500 eV, the Γ point alone, Gaussian smearing of 0.01 eV and a dipole correction. Each gas is one molecule in a box, at the same cutoff. The PAW datasets are VASP's F_GW_new, H_GW, O_GW_new and Sn_d, whose projectors are applied in real space on slabs. Structures were converged on r²SCAN+rVV10's own forces, to 0.03 eV/Å unless a doubt says otherwise, by our optimiser, in which a learned potential only chooses the next point. Each energy is then a single point from a fresh start, with its total moment held at a whole number. Where a closed shell on a slab had orbitals that polarise easily, or a narrow gap, a start with opposed moments was tried too, and a triplet if that won, if the gap was narrow or, in r²SCAN+rVV10, if one atom had filled and empty levels close together. A molecule with a small gap was tried at other total moments. Other methods began from r²SCAN+rVV10's moments, and on a slab kept an open shell's total. The lowest state is given, and that search can miss a lower one. The values in HSE06-D3(BJ), rev-vdW-DF2 and RPBE are such single points on r²SCAN+rVV10's structures, and not those methods' own minima or saddles. RPBE has no dispersion term, so can put a state that dispersion binds, as it does a large adsorbed molecule, far too high. Short launches in RPBE start each run, seed its spins, and print the charges of r²SCAN+rVV10's orbitals, which they then hold still. Their energies and forces, of which VASP can warn, aren't used. HSE06's exact exchange is on VASP's coarser grid (PRECFOCK = Fast), which by an estimate puts about 1% of such cases off by 0.02 to 0.05 eV, or over 10% of a small value.", "search": "Paths were searched with the potential PET-MAD (PET-MAD-S 1.6, learned from r²SCAN without spin), with D3(BJ) added. From 4 choices of reacting atoms it relaxed 159 poses with the bonds half made, tried to climb from 9 of them to saddles, and drove the bonds from 16 other starts, and found 18 paths, repeats included. 4 of the lowest paths were then tried in DFT. The record gives one that runs downhill from the gas if there is one, and otherwise the lowest, preferring those without side reactions. Each saddle has a negative curvature in DFT, and was followed down on both sides. A lower path, or another reaction altogether, may exist. Any barrier between the gas and the path's start wasn't searched for in DFT. Beside those counts, a second search from 26 new starts, with another learned potential, offered DFT two further paths. The lowest product was also sought by a second search, from new starts.", "zero_point_terms": "They are harmonic, from the vibrations of 13 atoms at and around the reacting bonds, with all the others held. DFT's are from central differences of 0.03 Å, which soften the turning of an X–H, so that a free H₂'s or HF's reads up to about 200i cm⁻¹. "}, "known_errors": ["This sort of step hasn't been checked against measurements. Where 17 saddles from the same search were set against experiments, mostly for small molecules on silicon and metals, r²SCAN+rVV10's energy from the gas was off by 0.38 eV on average (70% of their mean size), and too low in 16. These checks, and any counts of repeated searches, are from calculations in our DFT code, another code. The quickest 26 of 28 steps that were searched afresh in both codes had the same sort of outcome, though in one a search found only a part of the path. Their r²SCAN+rVV10 barriers and other energies differed by a mean 0.018 eV (under 2%), and by at most 0.05 eV but for two reaction energies (0.13 and 0.28 eV), whose searches probably found different products. The other 2 weren't compared.", "In a random 44 steps with a whole barrier, a harder search from another seed moved that by a mean 0.04 eV (3%), and lowered no highest saddle by over 0.05 eV, but in two it found only a barrier 0.3 or 0.5 eV (5 or 48%) higher. Of eight with a partial or stray path, it lowered one by 1.05 eV (75% of those barriers' mean). Of 11 with no barrier, it gave a saddle in one. ", "Energies are electronic ones, extrapolated to no smearing, with no zero-point, thermal or entropy terms and no spin–orbit coupling. They hold for this slab and coverage, and the slab's size wasn't varied for this case."], "doubts": ["Binding on this face changes with the number of layers. On the bare slab, split water is bound about 0.1 eV (6%) more weakly than with five or six."], "reacting_bonds": {"mechanism_searched": "The molecule's F goes to Sn. Its H goes to O. The proton goes by way of a second HF, which takes it and gives up one of its own.", "site_and_mechanism": "over two bonded atoms", "bonds_to_form": ["Sn133–F157", "F159–H158", "O123–H160"], "bonds_to_break": ["F157–H158", "F159–H160"], "bonds_free_to_break_or_stay": ["Sn133–O123"]}, "outcome": "One saddle was found on the path. The step's largest rise is from the adsorbed complex to the products apart.", "values": [{"quantity": "barrier", "definition": "The energy of the saddle less that of the adsorbed complex. The path itself starts 0.05 eV above the latter, and no barrier between those two was calculated.", "eV": {"r²SCAN+rVV10": 1.17, "HSE06-D3(BJ)": 1.31, "rev-vdW-DF2": 1.15, "RPBE": 1.47}, "agreement": "The slab's 3 methods with dispersion span 0.16 eV, or 14% of r²SCAN+rVV10's value.", "zero_point_term_to_add_eV": {"r²SCAN+rVV10": -0.07}}, {"quantity": "saddle's energy from the gas", "definition": "The energy of the saddle less that of the reactants apart. It's negative where the saddle lies below the gas's level.", "eV": {"r²SCAN+rVV10": 0.19, "HSE06-D3(BJ)": 0.54, "rev-vdW-DF2": 0.46, "RPBE": 1.5}, "agreement": "The slab's 3 methods with dispersion agree on the sign, and span 0.35 eV, or 184% of r²SCAN+rVV10's value. RPBE, without dispersion, has the same sign as r²SCAN+rVV10.", "zero_point_term_to_add_eV": {"r²SCAN+rVV10": 0.08}}, {"quantity": "reverse barrier", "definition": "The energy of the saddle less that of the path's end.", "eV": {"r²SCAN+rVV10": 0.03, "HSE06-D3(BJ)": 0.06, "rev-vdW-DF2": 0.01, "RPBE": 0.03}, "agreement": "The slab's 3 methods with dispersion span 0.05 eV.", "zero_point_term_to_add_eV": {"r²SCAN+rVV10": -0.1}}, {"quantity": "largest rise", "definition": "Each method's own largest rise from one state to a later one, between the reactants and the products, among the states that it calculated. In r²SCAN+rVV10 it's from the adsorbed complex to the products apart.", "eV": {"r²SCAN+rVV10": 1.86, "HSE06-D3(BJ)": 1.81, "rev-vdW-DF2": 1.76, "RPBE": 1.72}, "agreement": "The slab's 3 methods with dispersion span 0.10 eV, or 5% of r²SCAN+rVV10's value.", "zero_point_term_to_add_eV": {"r²SCAN+rVV10": -0.03}}, {"quantity": "adsorption energy", "definition": "The energy of the adsorbed complex less that of the reactants apart. It's negative where the gas binds, before it reacts. Only places near the reacting sites were searched.", "eV": {"r²SCAN+rVV10": -0.98, "HSE06-D3(BJ)": -0.77, "rev-vdW-DF2": -0.68, "RPBE": 0.02}, "agreement": "The slab's 3 methods with dispersion agree on the sign, and span 0.30 eV, or 31% of r²SCAN+rVV10's value.", "zero_point_term_to_add_eV": {"r²SCAN+rVV10": 0.16}}, {"quantity": "reaction energy", "definition": "The energy of the products apart less that of the reactants apart. It's negative where the step releases energy. The surface after was relaxed from this path's end, and may not be in its lowest form.", "eV": {"r²SCAN+rVV10": 0.88, "HSE06-D3(BJ)": 1.04, "rev-vdW-DF2": 1.08, "RPBE": 1.72}, "agreement": "The slab's 3 methods with dispersion agree on the sign, and span 0.20 eV, or 23% of r²SCAN+rVV10's value. RPBE, without dispersion, has the same sign as r²SCAN+rVV10.", "zero_point_term_to_add_eV": {"r²SCAN+rVV10": 0.13}}, {"quantity": "reaction energy before anything leaves", "definition": "The energy of the path's end less that of the reactants apart.", "eV": {"r²SCAN+rVV10": 0.16, "HSE06-D3(BJ)": 0.48, "rev-vdW-DF2": 0.46, "RPBE": 1.46}, "agreement": "The slab's 3 methods with dispersion agree on the sign, and span 0.32 eV, or 200% of r²SCAN+rVV10's value. RPBE, without dispersion, has the same sign as r²SCAN+rVV10.", "zero_point_term_to_add_eV": {"r²SCAN+rVV10": 0.19}}, {"quantity": "desorption energy of what leaves", "definition": "The energy of the products apart less that of the path's end. It includes the surface's relaxation afterwards, and no barrier to it was searched for.", "eV": {"r²SCAN+rVV10": 0.72, "HSE06-D3(BJ)": 0.56, "rev-vdW-DF2": 0.62, "RPBE": 0.25}, "agreement": "The slab's 3 methods with dispersion agree on the sign, and span 0.16 eV, or 22% of r²SCAN+rVV10's value. RPBE, without dispersion, has the same sign as r²SCAN+rVV10.", "zero_point_term_to_add_eV": {"r²SCAN+rVV10": -0.06}}], "rate_constants": {"about": "log₁₀ of rates in s⁻¹ over one saddle at one site, by harmonic transition-state theory. Each takes its method's energies, and r²SCAN+rVV10's quantum vibrations of the atoms that the zero-point terms cover, with those under 50 cm⁻¹ raised to that. The spread is that of the methods with dispersion. It isn't the whole error, since tunnelling, other paths, anharmonic motion and the other atoms' entropy are left out. None is given where a barrier is too low for the theory, or from a molecule that the method binds by under 3kT. They haven't been checked against measurements, and aren't rates of growth or etching.", "tables": [{"of": "From the adsorbed complex over the saddle. The molecule can desorb instead, so this doesn't rank gases by how readily they react. The products lie above this saddle, so the whole step can be far slower.", "rates": [{"celsius": 25, "log10_per_second": {"r²SCAN+rVV10": -6.6, "HSE06-D3(BJ)": -9.0, "rev-vdW-DF2": -6.2, "RPBE": null}, "spread_in_decades": 2.8}, {"celsius": 250, "log10_per_second": {"r²SCAN+rVV10": 1.1, "HSE06-D3(BJ)": -0.3, "rev-vdW-DF2": 1.3, "RPBE": null}, "spread_in_decades": 1.6}, {"celsius": 600, "log10_per_second": {"r²SCAN+rVV10": 5.1, "HSE06-D3(BJ)": 4.3, "rev-vdW-DF2": 5.2, "RPBE": null}, "spread_in_decades": 0.9}]}]}, "notes": ["A separate search over sites and conformers found no product of this equation alone that lies more than 0.05 eV below this path's."], "states": {"about": "All of these are r²SCAN+rVV10's, unless a key names another method. An atom's number is its place in the cell, and a bonded neighbour is any atom within about 1.3 times the sum of the covalent radii, which at a saddle can be a mere contact. Energies count from the surface before the step, with any arriving gas far away. An imaginary wavenumber is from DFT's curvature along a direction that the optimiser's model gave, so its size is roughly a lower limit. Stiff vibrations are the harmonic ones above 1300 cm⁻¹, of the atoms around the reacting bonds alone. A slab's gap and edges are those of the whole thin slab at its k-points, surface states and underside included, so they aren't the material's own. Where a molecule has no bound empty level, its LUMO is a state of its box. The dipole is the whole cell's, and is positive where its positive end is on top. Bader's charges are from VASP's smooth valence density, in basins that critic2 found, and in tests lay up to 0.23 e from those of our DFT code (about 6% of Si's, and 10% of H's). ", "in_order": [{"state": "the surface before the step", "is": "a minimum", "lengths_Å": {"Sn133–O123": 2.02}, "bonded_neighbours_Å": {"O123": "Sn133 2.02, Sn139 2.09, Sn140 2.09", "Sn133": "O123 2.02, O128 2.02, O117 2.03, O115 2.03, F150 2.08, F145 2.08"}, "bader_charges_e": {"O123": -1.27, "Sn133": 2.63}, "gap_eV": {"r²SCAN+rVV10": 2.16, "HSE06-D3(BJ)": 3.25}, "band_edges_from_the_vacuum_eV": {"r²SCAN+rVV10": {"highest_filled": -9.97, "lowest_empty": -7.81}, "HSE06-D3(BJ)": {"highest_filled": -10.97, "lowest_empty": -7.72}}, "dipole_e_Å": -0.04}, {"state": "the first arriving gas", "is": "a molecule of HF", "lengths_Å": {"F157–H158": 0.92}, "stiff_vibrations_per_cm": [4055], "bonded_neighbours_Å": {"F157": "H158 0.92", "H158": "F157 0.92"}, "bader_charges_e": {"F157": -0.77, "H158": 0.77}, "homo_lumo_gap_eV": {"r²SCAN+rVV10": 9.72, "HSE06-D3(BJ)": 10.73}}, {"state": "the second arriving gas", "is": "a molecule of HF", "lengths_Å": {"F159–H160": 0.92}, "stiff_vibrations_per_cm": [4055], "bonded_neighbours_Å": {"F159": "H160 0.92", "H160": "F159 0.92"}, "bader_charges_e": {"F159": -0.77, "H160": 0.77}, "homo_lumo_gap_eV": {"r²SCAN+rVV10": 9.72, "HSE06-D3(BJ)": 10.73}}, {"state": "the adsorbed complex", "is": "a minimum off the path, the lowest that was found with the gas whole, which may lie at another site", "energy_eV": -0.98, "lengths_Å": {"F159–H158": 5.93, "F157–H158": 0.94, "F159–H160": 0.94, "H160–F155": 1.73, "H158–F152": 1.73}, "stiff_vibrations_per_cm": [3660, 3663], "bonded_neighbours_Å": {"F152": "Sn140 1.94", "F155": "Sn141 1.94", "F157": "H158 0.94", "H158": "F157 0.94", "F159": "H160 0.94", "H160": "F159 0.94"}, "bader_charges_e": {"F152": -0.71, "F155": -0.71, "F157": -0.81, "H158": 0.8, "F159": -0.8, "H160": 0.8, "sum over the atoms from the gas": -0.01}, "gap_eV": {"r²SCAN+rVV10": 2.18, "HSE06-D3(BJ)": 3.26}, "dipole_e_Å": -0.06}, {"state": "the path's start", "is": "a minimum", "energy_eV": -0.94, "lengths_Å": {"Sn133–F157": 2.42, "F159–H158": 1.48, "O123–H160": 3.06, "F157–H158": 0.97, "F159–H160": 0.96, "Sn133–O123": 2.02}}, {"state": "the saddle", "is": "a saddle", "energy_eV": 0.19, "lengths_Å": {"Sn133–F157": 2.05, "F159–H158": 1.04, "O123–H160": 1.17, "F157–H158": 1.31, "F159–H160": 1.25, "Sn133–O123": 2.13}, "angles_deg": {"H158–F157–Sn133": 100, "O123–Sn133–F157": 98, "F157–H158–F159": 160, "H160–F159–H158": 103, "F159–H160–O123": 164, "Sn133–O123–H160": 95}, "imaginary_wavenumber_per_cm": 468, "stiff_vibrations_per_cm": [1620, 2249], "bonded_neighbours_Å": {"O123": "H160 1.17, Sn133 2.13, Sn139 2.21, Sn140 2.21", "Sn133": "O128 1.99, O117 2.12, O115 2.12, O123 2.13, F157 2.05, F150 2.20, F145 2.20", "F157": "Sn133 2.05", "H158": "F159 1.04", "F159": "H158 1.04, H160 1.25", "H160": "O123 1.17, F159 1.25"}, "bader_charges_e": {"O123": -1.29, "Sn133": 2.64, "F157": -0.69, "H158": 0.77, "F159": -0.75, "H160": 0.69}, "gap_eV": {"r²SCAN+rVV10": 2.19, "HSE06-D3(BJ)": 3.28}, "dipole_e_Å": -0.06}, {"state": "the path's end", "is": "a minimum", "energy_eV": 0.16, "lengths_Å": {"Sn133–F157": 1.99, "F159–H158": 0.97, "O123–H160": 1.05, "F157–H158": 1.52, "F159–H160": 1.51, "Sn133–O123": 2.15}, "stiff_vibrations_per_cm": [1303, 2422, 3123], "bonded_neighbours_Å": {"O123": "H160 1.05, Sn133 2.15, Sn139 2.23, Sn140 2.23", "Sn133": "F157 1.99, F150 2.20, F145 2.21, O128 2.00, O117 2.12, O115 2.12, O123 2.15", "F157": "Sn133 1.99", "H158": "F159 0.97", "F159": "H158 0.97", "H160": "O123 1.05"}, "bader_charges_e": {"O123": -1.31, "Sn133": 2.64, "F157": -0.69, "H158": 0.8, "F159": -0.79, "H160": 0.71}, "gap_eV": {"r²SCAN+rVV10": 2.19, "HSE06-D3(BJ)": 3.28}, "dipole_e_Å": -0.1}, {"state": "the surface after the step", "is": "a minimum", "lengths_Å": {"Sn133–F157": 1.92, "O123–H160": 0.99, "Sn133–O123": 2.16}, "stiff_vibrations_per_cm": [3337], "bonded_neighbours_Å": {"O123": "H160 0.99, Sn133 2.16, Sn139 2.24, Sn140 2.24", "Sn133": "F157 1.92, F150 2.22, F145 2.22, O128 2.02, O117 2.13, O115 2.13, O123 2.16", "F157": "Sn133 1.92", "H160": "O123 0.99"}, "bader_charges_e": {"O123": -1.31, "Sn133": 2.63, "F157": -0.66, "H160": 0.71}, "gap_eV": {"r²SCAN+rVV10": 2.13, "HSE06-D3(BJ)": 3.27}, "band_edges_from_the_vacuum_eV": {"r²SCAN+rVV10": {"highest_filled": -10.05, "lowest_empty": -7.92}, "HSE06-D3(BJ)": {"highest_filled": -11.11, "lowest_empty": -7.84}}, "dipole_e_Å": -0.12}, {"state": "the leaving gas", "is": "a molecule of HF", "lengths_Å": {"F159–H158": 0.92}, "stiff_vibrations_per_cm": [4048], "bonded_neighbours_Å": {"H158": "F159 0.92", "F159": "H158 0.92"}, "bader_charges_e": {"H158": 0.77, "F159": -0.77}, "homo_lumo_gap_eV": {"r²SCAN+rVV10": 9.72, "HSE06-D3(BJ)": 10.72}}]}, "structures": {"about": "Positions in Å of the reacting groups and the atoms that hold them, with the vacuum along +z. The minima and saddles are r²SCAN+rVV10's. The slab is periodic in its plane, so two bonded atoms may be printed a cell apart.", "the path's start": "O115 10.54 7.36 16.74; O117 13.06 9.12 16.74; O123 10.66 9.89 18.14; O128 12.96 6.59 18.10; Sn133 11.81 8.23 18.19; Sn139 11.20 11.90 18.14; Sn140 8.56 10.07 18.18; F145 13.19 9.42 19.29; F150 10.24 7.33 19.29; F157 12.15 7.77 20.54; H158 11.88 8.57 21.05; F159 11.39 9.84 21.60; H160 11.30 10.62 21.04", "the saddle": "O115 10.52 7.47 16.78; O117 12.96 9.18 16.78; O123 10.64 9.90 18.56; O128 12.98 6.56 17.93; Sn133 11.85 8.17 18.28; Sn139 11.19 12.01 18.16; Sn140 8.48 10.11 18.16; F145 13.24 9.52 19.32; F150 10.11 7.33 19.32; F157 12.17 7.72 20.25; H158 11.49 8.69 20.82; F159 10.90 9.54 20.91; H160 10.67 9.86 19.73", "the path's end": "O115 10.52 7.48 16.79; O117 12.96 9.18 16.79; O123 10.65 9.90 18.54; O128 12.99 6.54 17.86; Sn133 11.87 8.15 18.29; Sn139 11.19 12.03 18.15; Sn140 8.46 10.12 18.15; F145 13.22 9.54 19.33; F150 10.09 7.36 19.33; F157 12.24 7.61 20.17; H158 11.50 8.68 20.94; F159 10.94 9.48 21.01; H160 10.64 9.90 19.59"}, "run_times": ["search for the step's paths with the learned potential PET-MAD and D3(BJ) (160 atoms): 5,614 s on 16 vCPUs (AMD EPYC).", "starts for a second search with the learned potential PET-MAD and D3(BJ) (160 atoms): 407 s on 8 vCPUs (AMD EPYC).", "searches for saddles and their ends with a learned potential, and not DFT (160 atoms): 163 s on one shared H100.", "single points on a second search's paths with the learned potential PET-MAD and D3(BJ) (160 atoms): 155 s on 4 vCPUs (AMD EPYC).", "r²SCAN+rVV10 relaxation in VASP, with the learned potential PET-MAD choosing the steps, 10 runs (156 to 160 atoms): 797 to 3,059 s each on 32 vCPUs (AMD EPYC, Intel Xeon).", "r²SCAN+rVV10 single point in VASP, after a rough start in RPBE, 13 runs (156 to 160 atoms): 368 to 867 s each on 32 vCPUs (AMD EPYC, Intel Xeon).", "r²SCAN+rVV10 relaxation of a molecule in VASP, with the learned potential PET-MAD choosing the steps, 2 runs (2 atoms): 66 to 112 s each on 8 vCPUs (AMD EPYC, Intel Xeon).", "r²SCAN+rVV10 single point of a molecule in VASP, after a rough start in RPBE, 2 runs (2 atoms): 83 to 94 s each on 8 vCPUs (AMD EPYC, Intel Xeon).", "r²SCAN+rVV10 search for saddles and their ends in VASP, with the learned potential PET-MAD choosing the steps (160 atoms): 6,920 s on 32 vCPUs (AMD EPYC).", "search for the lowest product with the learned potential PET-MAD and D3(BJ), 2 runs (158 to 160 atoms): 491 to 621 s each on 16 vCPUs (AMD EPYC, Intel Xeon).", "first guesses at the step's saddles with the learned potential PET-MAD and D3(BJ) (158 atoms): 333 s on 16 vCPUs (Intel Xeon).", "relaxations with a learned potential, and not DFT (158 atoms): 34 s on one shared H100.", "checks of the proposed structures with the learned potential PET-MAD and D3(BJ) (158 atoms): 28 s on 8 vCPUs (Intel Xeon).", "rev-vdW-DF2 single point of a molecule in VASP, after a rough start in RPBE, 2 runs (2 atoms): 31 to 34 s each on 8 vCPUs (AMD EPYC).", "RPBE single point of a molecule in VASP, after a rough start in RPBE, 2 runs (2 atoms): 18 to 20 s each on 8 vCPUs (AMD EPYC).", "HSE06-D3(BJ) single point of a molecule in VASP, after a rough start in RPBE, 2 runs (2 atoms): 27 to 30 s each on 8 vCPUs (AMD EPYC).", "rev-vdW-DF2 single point in VASP, after a rough start in RPBE, 5 runs (156 to 160 atoms): 394 to 905 s each on 16 vCPUs (AMD EPYC, Intel Xeon).", "RPBE single point in VASP, after a rough start in RPBE, 5 runs (156 to 160 atoms): 423 to 769 s each on 16 vCPUs (AMD EPYC, Intel Xeon).", "HSE06-D3(BJ) single point in VASP, after a rough start in RPBE, 5 runs (156 to 160 atoms): 2,283 to 4,177 s each on 32 vCPUs (AMD EPYC, Intel Xeon).", "r²SCAN+rVV10 force constants by finite differences in VASP, 5 runs (156 to 160 atoms): 10,263 to 14,041 s each on 32 vCPUs (AMD EPYC, Intel Xeon).", "r²SCAN+rVV10 force constants by finite differences in VASP, 2 runs (2 atoms): 207 to 263 s each on 8 vCPUs (AMD EPYC)."]}